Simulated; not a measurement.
{"formula": "Ca2Ta2O7", "space_group": "Cmc2_1", "property": "Seebeck coefficient against doping and temperature", "of": {"carriers": "holes"}, "method": {"name": "Boltzmann equation at a constant relaxation time, on HSE06's bands with spin–orbit coupling, as our own script fitted them to its levels and r²SCAN's", "program": "The DFT code and BoltzTraP2 26.3.1", "known_error": "In our only tests with gaps over 1 eV in r²SCAN, on three oxides and TiCoSb, whose gaps reach 2.2 eV, it fell short of all 14 measured coefficients, typically by a third. Our checks add no k-points between the lines that a note describes, so a value can occasionally be off by several times what they show, above all where many bands cross near an edge, as in a supercell."}, "notes": ["Each mass is that of one parabolic band with as many holes and the same conductivity or Seebeck coefficient.", "While one sign of carrier conducts, the coefficient depends on how the relaxation time changes with energy, and not on its length. The second set of values has scattering in proportion to the density of states, which in doped crystals missed measurements by more, nearly always falling short, and sometimes had the wrong sign.", "Doping only moves the Fermi level in the static crystal's bands, which is crude at 10²¹ per cm³. Phonon drag and polarons are left out, and whether the crystal can be so doped or so heated isn't calculated.", "The remaining notes are on the crystal's structure and ground state.", "In a wide-gap oxide of Ti, V, Nb, Ta, Mo or W, the gap in r²SCAN is typically 0 to 15% below the measured edge of absorption, by our tests."], "caution": "Some of these results are doubtful; see the notes after them.", "structure": {"cell": {"a": 3.902, "b": 26.639, "c": 5.546}, "sites": [["Ca", "4a", 0, 0.0557, 0], ["Ca", "4a", 0, 0.2164, 0.4353], ["Ta", "4a", 0, 0.34, 0.4627], ["Ta", "4a", 0, 0.4458, 0.9771], ["O", "4a", 0, 0.0443, 0.4724], ["O", "4a", 0, 0.148, 0.9757], ["O", "4a", 0, 0.2864, 0.6836], ["O", "4a", 0, 0.2981, 0.194], ["O", "4a", 0, 0.3906, 0.766], ["O", "4a", 0, 0.4104, 0.2812], ["O", "4a", 0, 0.488, 0.6679]], "relaxed_in": "r²SCAN", "starting_structure": "a guess, made by putting other elements into another crystal's structure, and relaxing or resizing it with learned potentials"}, "values": {"net_doping_per_cm3": [1e+18, 1e+19, 1e+20, 1e+21], "seebeck_coefficient_microvolt_per_K": {"300 K": [682, 484, 291, 116], "600 K": [762, 564, 366, 174], "900 K": [810, 611, 413, 219]}, "seebeck_coefficient_with_scattering_by_density_of_states_microvolt_per_K": {"300 K": [609, 412, 221, 78], "600 K": [708, 510, 313, 128], "900 K": [758, 560, 362, 169]}, "seebeck_coefficient_by_axis_microvolt_per_K": {"a": {"300 K": [693, 495, 300, 117], "600 K": [760, 561, 363, 166], "900 K": [798, 600, 401, 204]}, "b": {"300 K": [646, 448, 259, null], "600 K": [null, null, null, null], "900 K": [null, null, null, null]}, "c": {"300 K": [645, 448, 257, 108], "600 K": [767, 569, 373, 196], "900 K": [841, 642, 445, 257]}}, "conductivity_over_relaxation_time_1e18_per_ohm_m_s": {"300 K": [0.0099, 0.099, 0.97, 8.6], "600 K": [0.0078, 0.078, 0.77, 7.0], "900 K": [0.006, 0.06, 0.6, 5.5]}, "conductivity_over_relaxation_time_by_axis_1e18_per_ohm_m_s": {"a": {"300 K": [0.023, 0.23, 2.3, 22], "600 K": [0.019, 0.19, 1.8, 17], "900 K": [0.014, 0.14, 1.4, 13]}, "b": {"300 K": [0.00057, 0.0057, 0.053, null], "600 K": [null, null, null, null], "900 K": [null, null, null, null]}, "c": {"300 K": [0.0063, 0.063, 0.58, 4.1], "600 K": [0.0042, 0.042, 0.42, 3.7], "900 K": [0.0036, 0.036, 0.36, 3.4]}}, "fermi_level_below_the_valence_band_top_eV": {"300 K": [-0.14, -0.08, -0.02, 0.07], "600 K": [-0.34, -0.22, -0.1, 0.03], "900 K": [-0.57, -0.39, -0.21, -0.02]}, "conductivity_mass_in_electron_masses": {"300 K": [2.8, 2.8, 2.9, 3.3], "600 K": [3.6, 3.6, 3.7, 4.0], "900 K": [4.7, 4.7, 4.7, 5.1]}, "seebeck_mass_in_electron_masses": {"300 K": [4.3, 4.3, 4.4, 4.3], "600 K": [4.0, 4.0, 4.0, 3.8], "900 K": [3.9, 3.9, 3.8, 3.8]}, "highest_power_factor_over_relaxation_time_1e10_W_per_m_K2_s": {"300 K": 13, "600 K": 21, "900 K": 27}, "doping_at_that_power_factor_per_cm3": {"300 K": 6e+20, "600 K": 1e+21, "900 K": 1e+21}, "seebeck_coefficient_at_that_power_factor_microvolt_per_K": {"300 K": 157, "600 K": 177, "900 K": 219}, "gap_of_these_bands_eV": 4.57}, "ground_state": {"method": "r²SCAN", "program": "dft", "energy_above_hull_meV_per_atom": 20, "magnetic_order": "none"}, "notes_on_the_results": {"notes": ["The bands are r²SCAN's, corrected by a fit to HSE06's own levels at 36 k-points. Near the edges the fit misses a point that is left out of it by about 7 meV, on average.", "The bands have a gap of 4.57 eV, against a gap of 3.56 eV in r²SCAN with spin–orbit coupling.", "The sums count the calculated bands' states within 1.2 eV of the band edges, with BoltzTraP2's limit on the Fermi function's argument (fd._FD_XMAX) set to 60. For the second set, our script finds the mean squared velocity at each energy in bins of 0.005 meV, on up to eight randomly shifted k-meshes.", "BoltzTraP2 interpolated the bands from 477 k-points that symmetry leaves distinct, and misses further points near the edges by about 1 meV. The crystal's lattice planes lie up to 13.3 Å apart, so each k-point near a band edge was put on a line of 16 across the zone, at right angles to those planes. As a check, the sums were repeated with lines of half as many, and with a Fourier series that is smoother from one line to the next, each time with other random shifts. That changes the given tables of Seebeck coefficients and conductivities by 5% or less, with a coefficient's size taken as at least 86 μV/K and at most 500. Any that it changes by over 5%, or doesn't give, is null, as is an axis's coefficient wherever its conductivity is. So is any mass or power factor that rests on one, or itself changes by over 10%, or whose best doping isn't settled. The values along an axis are null wherever it conducts under 2% as well as the best, since the fit's errors of a few meV can exceed the bands' own dispersion along it.", "The values without an axis are for grains of all orientations side by side. It can conduct under 5% as well along b as it does at best, so the coefficient there is of little use.", "The highest power factor is sought among the dopings of 10¹⁷ to 10²¹ per cm³ that give the coefficient the carriers' own sign, and leave the Fermi level within 0.5 eV of the gap. At 900 K it is still rising at one of those limits.", "The remaining notes are on the crystal's structure and ground state.", "The crystal lies 20 meV per atom above another structure of this formula, one built by analogy with a form of Ca₂Nb₂O₇, in space group P2_1."]}, "run_times": {"this_property": ["r²SCAN+SOC single point with band energies, 6 runs (22 atoms, 40 k-points): from 11 s (bands at 4 k-points) to 61 s (bands at 44 k-points) on 16 vCPUs, summing to 3.9 min.", "Gaussian-process model of a hybrid's correction to the bands, 3 runs: 1 to 2 s each on 4 vCPUs (AMD EPYC), summing to 5 s.", "HSE06+SOC single point with band energies, 3 runs (22 atoms, 15 k-points, light settings): from 2.5 min (bands at 9 k-points) to 4.5 min (bands at 12 k-points) on 32 vCPUs (Intel Xeon), summing to 11 min.", "r²SCAN+SOC single point with band energies, 5 runs (22 atoms, 40 k-points): from 1.9 min (bands at 75 k-points) to 12 min (bands at 74 k-points) on 16 vCPUs (Intel Xeon), summing to 30 min.", "BoltzTraP2, band interpolation and Boltzmann transport, 3 runs (22 atoms, 38 bands): from 66 s (263 irreducible k-points) to 79 s (477 irreducible k-points) on 4 vCPUs (AMD EPYC), summing to 3.7 min.", "Together these used 15 vCPU-hours."]}}